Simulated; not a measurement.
{"formula": "Lu3U2O10", "space_group": "C2/m", "property": "Bader charges", "method": {"name": "r²SCAN+U (U = 1 eV on uranium), with Bader's analysis of the density", "program": "our DFT code", "known_error": "In our tests on over 100 crystals, our DFT code's and VASP's mean charges of an element differed by 0.01 e in the median, and by about 0.3 e at most, in perchlorates, where our DFT code's match a calculation with all the electrons."}, "notes": ["A Bader charge is not an oxidation state: in a salt it's usually smaller, and in an alloy it also counts how the atoms share the space.", "Our own script averages the atoms' charges, and gives any maximum of the density on a bond between two like atoms of a non-metal or metalloid to those atoms.", "The values leave out spin–orbit coupling.", "The remaining notes are on the crystal's structure and ground state.", "The ground state's moments on uranium are the spins alone, without the orbital moments that spin–orbit coupling brings. The real moments on uranium, and their order, may be quite different, or they may vanish.", "In our tests on UO₂, CeO₂ and CeF₃, the gap in r²SCAN+U was about 1 to 3 eV too narrow (against the measured gaps in Chen and Kaltsoyannis, J. Phys. Chem. C 126, 11426, 2022; Lukens et al., Chemical Science, 2023; and Itoh et al., Journal of Luminescence, 2009).", "r²SCAN+U can choose the wrong magnetic order, or give one to a crystal that really has none."], "caution": "The crystal's structure or ground state is in some doubt; see the notes after the results.", "structure": {"cell": {"a": 11.578, "b": 5.27, "c": 8.234, "beta": 133.35}, "sites": [["Lu", "2a", 0, 0, 0], ["Lu", "4i", 0.3964, 0, 0.596], ["U", "4i", 0.1987, 0, 0.795], ["O", "4h", 0, 0.2386, 0.5], ["O", "8j", 0.1031, 0.2499, 0.8942], ["O", "8j", 0.2026, 0.2547, 0.2933]], "relaxed_in": "r²SCAN+U (U = 1 eV on uranium)", "starting_structure": "a guess, made by putting other elements into another crystal's structure, and relaxing or resizing it with learned potentials"}, "values": {"mean_charges_e": {"Lu": 2.25, "U": 2.94, "O": -1.27}, "mean_basin_volumes_Å3": {"Lu": 11.3, "U": 14.0, "O": 12.1}}, "ground_state": {"method": "r²SCAN+U", "program": "our DFT code", "energy_above_hull_meV_per_atom": 18, "magnetic_order": "ferromagnetic", "kind_of_order_is_decided_in_this_method": false}, "notes_on_the_results": {"notes": ["The remaining notes are on the crystal's structure and ground state.", "The magnetic order is undecided, since the lowest states are too close to rank with confidence."]}, "run_times": {"this_property": ["Our DFT code, r²SCAN+U single point with Bader charges (15 atoms, 256 k-points, spin-polarised): 66 s on 16 vCPUs (AMD EPYC)."]}}